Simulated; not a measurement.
{"formula": "Ti4BN2", "space_group": "Cmcm", "property": "dilute substitutional solute", "of": {"solute": "O", "on_the_site_of": "N"}, "method": {"name": "r²SCAN supercell, relaxed in a fixed cell and corrected for its strain", "program": "dft", "known_error": "In pure non-magnetic metals, plain r²SCAN missed 22 measured heats of solution by 0.13 eV on average and up to 0.5, 32 changes of volume by 0.6 Å³ and up to 3.8, with transition metals' the worst, and 18 bindings with a vacancy by 0.07 eV and up to 0.2, and all three heats at saturation were 0.3 to 0.7 eV too high; no compound was checked."}, "notes": ["One atom of O took the place of one of N in a supercell of 98 atoms that repeats every 9.9 Å, and the atoms were relaxed in the fixed cell."], "values": {"replaces": "N", "heat_of_solution_from_its_element_eV": -5.22, "chemical_potential_of_the_replaced_atom_for_that_heat_from_its_element_eV": -3.64, "heat_of_solution_at_saturation_eV": 0.03, "change_of_volume_Å3_per_solute_atom": -0.3}, "structure": {"cell": {"a": 3.047, "b": 9.879, "c": 10.212}, "sites": [["Ti", "4a", 0, 0, 0], ["Ti", "4c", 0, 0.4421, 0.25], ["Ti", "8f", 0, 0.2697, 0.6158], ["B", "4c", 0, 0.1064, 0.25], ["N", "8f", 0, 0.3642, 0.0632]], "relaxed_in": "r²SCAN", "starting_structure": "a calculated one from the Alexandria database"}, "ground_state": {"method": "r²SCAN", "program": "dft", "energy_above_hull_meV_per_atom": 26, "magnetic_order": "none"}, "notes_on_the_results": {"notes": ["Its heat of solution on N is −5.22 eV, counted from O₂ molecules, so dissolving it gives off heat. By these energies the host lies above a mixture of other phases, and so can't grow in equilibrium. The conditions that those would set stand in for its growth, with a chemical potential, counted from the element at 0 K, of −3.64 eV for N. At saturation the heat on N is 0.03 eV, with chemical potentials, counted from the elements at 0 K, of −5.24 eV for O and −3.64 eV for N, in equilibrium with solid Ti₆N₅ from Alexandria, solid Ti₂N from the Materials Project and solid TiO from the Materials Project. That heat depends on how stable solid Ti₆N₅ really is, for which only a predicted structure was used. With little or no cost even then, it may dissolve far beyond the dilute limit, or form a compound that isn't listed. The other elements' sites weren't calculated, and may be cheaper. The host lies 26 meV per atom above its competing phases of other formulas, and is taken as level with them for the chemical potentials, which is a convention: setting them by the host and some of those phases could move a heat by many times that much.", "Relaxing moves the nearest atoms: 6 Ti by 0.03 Å outwards on average. The O stays on the site, and as nearest neighbours has 6 Ti at 2.05 to 2.17 Å. By the cell's stress and the host's bulk modulus, each atom of O would shrink the crystal by 0.3 Å³, or 2% of a mean atom's volume. This state has no moments, and no run started with one on the solute.", "No site between the atoms was calculated. The cell was relaxed again after the O had been pushed 0.3 Å off its place, so that no symmetry could hold it. That gained no more than 0.02 eV. A lower form may still have been missed. Zero-point motion and the entropy of vibrations are left out."]}, "run_times": {"this_property": ["Choice of a supercell: 2 s on 16 vCPUs (AMD EPYC).", "r²SCAN single point (14 atoms, 1,008 k-points): 2.2 min on 4 vCPUs (Intel Xeon 6975P-C).", "r²SCAN single point, 3 runs: from 39 s (14 atoms, 1,008 k-points) to 3.7 min (98 atoms, 144 k-points) on 16 vCPUs (AMD EPYC), summing to 7.1 min.", "r²SCAN single point (14 atoms, 1,008 k-points): 4 s on one H100 GPU.", "r²SCAN relaxation in a fixed cell, 2 runs (98 atoms, 3×3×3 k-mesh, 4 steps): 60 to 91 s each on 16 vCPUs (AMD EPYC).", "r²SCAN relaxation in a fixed cell (98 atoms, 3×3×3 k-mesh, 6 steps): 8 s on one H100 GPU.", "Together these used 2.7 vCPU-hours and 12 s of an H100.", "Its runs, timed or not, include those on the perfect crystal, but not any shared ones behind its elements' energies and its competing phases."]}}